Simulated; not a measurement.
{"formula": "LiNd2IrO6", "space_group": "P2_1/c", "property": "lattice thermal conductivity", "of": {"temperature_K": 600}, "method": {"name": "the phonons' Boltzmann equation with three-phonon, four-phonon and isotope scattering but none by spins, and wave-like tunnelling between branches, on forces from r²SCAN", "program": "Our DFT code, phono3py 4.13 and FourPhonon 1.3, with our own scripts for the force constants", "known_error": "Our test against measurement left out runs that failed such a check."}, "notes": ["Wavevectors q are in the reciprocal axes of the conventional cell.", "Our tests of these vibrations against measurement had no crystal with a partly filled 4f shell in the core.", "The values leave out spin–orbit coupling.", "The remaining notes are on the crystal's structure and ground state.", "Nd is calculated as trivalent, with its 4f electrons held in the core, so their moment and levels are left out. Its PAW file is pslibrary's, regenerated with an added f projector that was set by agreement with VASP.", "The ground state's values with spin–orbit coupling are our DFT code's without it, plus the changes that VASP finds in r²SCAN, since our DFT code can't add it with our PAW files that hold 4f electrons in the core.", "The magnetic orders were compared without spin–orbit coupling, which is strong on Ir, and can change which is lowest.", "r²SCAN can choose the wrong magnetic order, or give one to a crystal that really has none."], "caution": "Some of these results are doubtful; see the notes after them.", "values": {"conductivity_W_per_m_K": null}, "structure": {"cell": {"a": 5.4, "b": 5.726, "c": 9.342, "beta": 123.53}, "sites": [["Li", "2a", 0, 0, 0], ["Nd", "4e", 0.2296, 0.0693, 0.7457], ["Ir", "2d", 0.5, 0, 0.5], ["O", "4e", 0.1523, 0.1906, 0.4515], ["O", "4e", 0.2747, 0.7162, 0.4527], ["O", "4e", 0.3421, 0.0261, 0.2514]], "relaxed_in": "r²SCAN", "starting_structure": "a measured one from the Crystallography Open Database"}, "ground_state": {"method": "r²SCAN", "program": "our DFT code", "energy_above_hull_meV_per_atom": 0, "magnetic_order_without_4f_moments": "antiferromagnetic"}, "notes_on_the_results": {"notes": ["The conductivity isn't settled, since the fitted force constants miss the cubic forces by 25.1%, where the limit is 25%. That is a failure of the fit, which in a magnet or a metal can come of the electrons changing their state as the atoms move.", "The solution itself came to 2.08 W/(m K), as a mean over directions. That and the figures below may be far off, and count as no values. The force constants were fitted to the forces in 36 randomly displaced supercells, with Born charges found by perturbation theory in our DFT code with PBEsol+U, on the crystal as relaxed in that, with a U of 2.5 eV on Ir.", "By direction, the solution came to 1.88 W/(m K) along a, 1.95 along b and 2.09 along c, and its principal values are 1.83, 1.95 and 2.46. The lowest lies 17° from a.", "The forces are those of the antiferromagnetic state that was calculated, at 0 K. Its spins then have less symmetry than the crystal, so the fit averages the force constants over their domains, and misses the harmonic forces by 1.1%. Heat that the spins carry is left out, and so is their scattering of phonons. That scattering would lower the lattice's part, above all where the spins are disordered. In our test at 300 K, MnF₂, MnO and MnTe, and NiO and Fe₂O₃ with a U, came out at 0.7 to 1.4 times their measured conductivities, but Cr₂O₃ at 3.4 times.", "The heat capacity is 3.23 MJ/(m³ K). In displacements as large as classical thermal motion's, the cubic forces are 23% of the harmonic ones. The strongest bonds set that figure, which says little of a loosely held atom. Over all the modes, most of which carry little heat, the phonons' widths are on average 6.0% of their frequencies. Four-phonon collisions make 8% of the scattering of those that carry the heat.", "Half of the heat is carried by phonons below 54 cm⁻¹, and nine tenths below 129, in a spectrum that reaches 685. Half is carried by free paths of over 14 nm, in modes that hold 0.59% of the heat capacity. Half is carried by phonons that are faster than 2.6 km/s, and half by those that live longer than 4.7 ps. These medians follow whichever modes still carry the heat, so more scattering can raise them.", "By frequency, in steps of 50 cm⁻¹ from zero, the shares of the heat are 48, 36, 8, 1, 0, 0, 0 and 1%, with 4% above 400. By branch, counted from the lowest at each wavevector, the first 6 carry 22, 26, 24, 6, 4 and 2%, and the other 54 together 16%.", "These are the 8 modes with the largest shares of the heat on this mesh of 315 wavevectors, each with its number of equivalent wavevectors, its frequency, speed and lifetime, and their joint share: branch 2 at q = (0, 1/7, 0), ×2, 27 cm⁻¹, 3.2 km/s, 28 ps, 3.9%; branch 3 at q = (1/9, 0, 0), ×2, 42 cm⁻¹, 4.9 km/s, 11 ps, 3.1%; branch 3 at q = (1/9, 0, −1/5), ×2, 38 cm⁻¹, 4.7 km/s, 12 ps, 2.9%; branch 2 at q = (0, 0, 1/5), ×2, 28 cm⁻¹, 3.2 km/s, 22 ps, 2.7%; branch 3 at q = (0, 1/7, 1/5), ×4, 61 cm⁻¹, 4.6 km/s, 5.9 ps, 2.7%; branch 1 at q = (0, 0, 1/5), ×2, 22 cm⁻¹, 3.0 km/s, 25 ps, 2.7%; branch 3 at q = (0, 0, 1/5), ×2, 46 cm⁻¹, 5.1 km/s, 7.7 ps, 2.4%; branch 1 at q = (1/9, 0, 0), ×2, 20 cm⁻¹, 2.7 km/s, 25 ps, 2.1%. The modes nearest Γ also stand for the longer waves that the mesh misses, so their shares, and those of the lowest frequencies, depend on the mesh.", "It would be 8% higher without four-phonon scattering, the same with one isotope of each element, and the same by relaxation times, which treat every collision as resisting the flow. Tunnelling between modes gives 23% of it, or 0.47 W/(m K), which is left out of the shares of the heat above. Our own correction for the longest sound waves, which phono3py's mesh samples poorly, gives 13% of the conductivity. In grains of 100 nm, whose walls scatter every phonon, it is 1.77 W/(m K), or 85% as much. That includes 0.47 W/(m K) of tunnelling, which was calculated again with the walls' scattering added to the modes' widths. Of the heat in those grains, tunnelling aside, half is carried below 60 cm⁻¹ and nine tenths below 147, and the lowest three branches carry 66%. With tunnelling, the conductivity within such a grain is 1.63 W/(m K) along a, 1.69 along b and 1.77 along c. Tunnelling isn't calculated again for the mean values without four-phonon scattering and with one isotope of each element, but is held at 0.47 W/(m K).", "By the fitted force constants, the lowest optical mode at Γ is 81 cm⁻¹, with 57% of its kinetic energy on Nd, 32% on Ir and 11% on O; and the lowest mode of the waves that double the cell, at q = (0, 0, 1/2), is 53 cm⁻¹, moving the atoms mostly along a, with 56% of its kinetic energy on Nd, 30% on Ir and 14% on O. A mode can be low because its atoms are heavy, so these shares needn't show which atom is held most loosely.", "At 600 K its phonons are strongly damped. Heat then also shifts their frequencies, which is left out, and can change the value by a third or more. The 4f levels of Nd, which scatter phonons and hold heat in a real crystal, are left out.", "A separate calculation of its harmonic spectrum, by frozen waves, found no imaginary mode at its own wavevectors.", "The remaining notes are on the crystal's structure and ground state.", "The ground state's band edges weren't searched for again with spin–orbit coupling, so its gap with that may be too wide.", "Without a U, the gap in r²SCAN of a compound with moments on an open d shell can be several times too narrow.", "By the formula's charges, its Ir has four 5d electrons, and in an octahedron spin–orbit coupling usually leaves such an ion with no moment (J = 0). So the real crystal may well have no moments on Ir, and no order of them. In our tests K₂OsBr₆ and Ba₂YIrO₆ kept their moments even with the coupling, though both are really non-magnetic (Warzanowski et al., doi:10.1103/PhysRevB.108.125120, 2023; and Hammerath et al., arXiv:1707.06027, 2017)."]}, "run_times": {"this_property": ["Drawing of randomly displaced supercells: 3 s on 4 vCPUs (AMD EPYC).", "Our DFT code, r²SCAN single point, 38 runs (spin-polarised): from 2.1 min (120 atoms, 12 k-points) to 13 min (160 atoms, 18 k-points) on 16 vCPUs (AMD EPYC), summing to 3.8 h.", "Our DFT code, r²SCAN single point, 2 runs (200 atoms, 30 k-points, spin-polarised): 8.0 to 9.7 min each on 32 vCPUs (AMD EPYC).", "Our DFT code, PBEsol+U single point, 4 runs (40 atoms, spin-polarised): from 21 s (24 k-points) to 56 s (96 k-points) on 16 vCPUs (AMD EPYC), summing to 2.4 min.", "Our DFT code, PBEsol+U search for the lowest filling of the orbitals (40 atoms, 6 k-points, spin-polarised, light settings): 2.3 min on 4 vCPUs (AMD EPYC).", "Our DFT code, PBEsol+U relaxation (40 atoms, 36 k-points, spin-polarised, 6 steps): 4.5 min on 16 vCPUs (AMD EPYC).", "Our DFT code, PBEsol+U single point with band energies, 3 runs (40 atoms, 84 k-points, spin-polarised): from 1.8 min (bands at 37 k-points) to 3.2 min (bands at 100 k-points) on 16 vCPUs (AMD EPYC), summing to 7.1 min.", "Our DFT code, PBEsol+U DFPT permittivity and Born charges with their ground state (40 atoms, 84 k-points, 192-point k-mesh for the field's response in a reduced basis, spin-polarised): 22 min on 32 vCPUs (Intel Xeon).", "phono3py and FourPhonon, phonon Boltzmann transport with three-phonon scattering and randomly sampled four-phonon processes, after a fit of force constants to given forces (20 atoms, 315 three-phonon q-points): 5.1 min on 16 vCPUs (AMD EPYC).", "Together these used 87 vCPU-hours."]}}